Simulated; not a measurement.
{"series": "A radical breaks one of a surface atom's bonds (the etchant: Cl; the surface: Si₀.₅Ge₀.₅(100)-(2×1), with one Cl on each dimer atom; the site: 4; the atom's end groups at first: Cl; the atom that the radical attacks: the reacting one; the kind of bond: one to the solid; the earlier steps' gas: Cl₂)", "what_changes": "the number of earlier steps on that atom, and where an atom has unlike bonds the one that breaks", "about": "These values are gathered from the members' own records, and the series may have further members that aren't given here. A pair of members is compared in the methods that have both. The methods disagree on it if two put it in opposite orders, each by more than any stated margin, and it's otherwise too close to tell if one is within that margin. Signs are counted likewise. A percentage is null where the mean size is within the margin. Agreement between methods doesn't show that they're right.", "quantities": [{"quantity": "the barrier from the lowest earlier minimum on the surface to the saddle, in eV", "methods_and_checks": ["Plane-wave PAW DFT on slabs in the DFT code, with no zero-point terms. A learned potential proposed the structures, r²SCAN+rVV10 converged them, and any other method is a single point on those. For five abstractions of H from silanes and germane by H or Br atoms in the gas, whose measured activation energies are 0.03 to 0.22 eV, r²SCAN+rVV10 and HSE06-D3(BJ) gave no barrier, and CCSD(T) on r²SCAN+rVV10's paths was 67% too low, so all missed our mark. The highest step of one atom's removal didn't predict the measured activation energies of eight whole etches of Si and SiO₂, and missed our mark. Three of those, all by halogens or their atoms, had a stage for which no path to a stable product was found, and the other five were off by 0.8 eV on average (about 80%). RPBE has no dispersion term, so can put a state that dispersion binds, as it does a large adsorbed molecule, far too high. The methods' agreement is therefore also counted without it. A value “on a cluster” is a hybrid's on the slab, corrected to the named method on a cluster that is cut from it, and so isn't independent of that hybrid's."], "members": [{"member": "0, (*Ge)₂(*GeCl)SiCl, bond to *Ge (a back bond)", "note": "Its own record lists a doubt. Its saddle is very loose, or another motion's.", "r²SCAN+rVV10": 0.03, "HSE06-D3(BJ)": 0.02, "rev-vdW-DF2": 0.03, "RPBE": -0.01, "ωB97M-V on a cluster": 0.02}, {"member": "0, (*Ge)₂(*GeCl)SiCl, bond to *GeCl (a dimer bond)", "note": "Its own record lists a doubt. One of its states has partly filled levels, and so no true spin state. Its saddle comes after the etchant has bound, which it did with no barrier. Its path was found by leading the etchant in along one line, and a free one may react elsewhere first.", "r²SCAN+rVV10": 0.02, "HSE06-D3(BJ)": -0.02, "rev-vdW-DF2": 0.07, "RPBE": 0.1}, {"member": "1, (*Ge)₂SiCl₂, bond to *Ge (a back bond)", "note": "Its own record lists a doubt. Its saddle is very loose, or another motion's. Its path starts after some of the surface's atoms have changed their bonds, whose barrier wasn't calculated. Its layer is crowded, and the value includes that strain or its relief.", "r²SCAN+rVV10": 0.02, "HSE06-D3(BJ)": 0.02, "rev-vdW-DF2": 0.02, "RPBE": 0.16, "ωB97M-V on a cluster": -0.03}, {"member": "2, (*Ge)SiCl₃, bond to *Ge (a back bond)", "note": "Its own record lists a doubt. Earlier steps left its group in a pit, and the value includes the relief of any strain there. Its layer is crowded, and the value includes that strain or its relief.", "r²SCAN+rVV10": 0.39, "HSE06-D3(BJ)": 0.55, "rev-vdW-DF2": 0.33, "RPBE": 0.45, "ωB97M-V on a cluster": 0.72}], "agreement": {"margin": 0.03, "all methods but RPBE and ωB97M-V on a cluster": {"on_each_member's_sign": {"agree": 1, "disagree": 0, "too_close_to_tell": 3}, "on_each_pair's_order": {"agree": 3, "disagree": 2, "too_close_to_tell": 1}}, "all methods": {"on_each_member's_sign": {"agree": 1, "disagree": 0, "too_close_to_tell": 3}, "on_each_pair's_order": {"agree": 3, "disagree": 3}}, "HSE06-D3(BJ) against r²SCAN+rVV10": {"on_each_member's_sign": {"agree": 1, "disagree": 0, "too_close_to_tell": 3}, "on_each_pair's_order": {"agree": 3, "disagree": 0, "too_close_to_tell": 3}, "mean_difference": 0.0275, "mean_absolute_difference_as_percent_of_the_mean_size": 45.7, "mean_absolute_difference_in_changes_between_members_as_percent_of_their_mean_size": 54.5}, "rev-vdW-DF2 against r²SCAN+rVV10": {"on_each_member's_sign": {"agree": 1, "disagree": 0, "too_close_to_tell": 3}, "on_each_pair's_order": {"agree": 3, "disagree": 0, "too_close_to_tell": 3}, "mean_difference": -0.0025, "mean_absolute_difference_as_percent_of_the_mean_size": 23.9, "mean_absolute_difference_in_changes_between_members_as_percent_of_their_mean_size": 29.5}, "RPBE against r²SCAN+rVV10": {"on_each_member's_sign": {"agree": 1, "disagree": 0, "too_close_to_tell": 3}, "on_each_pair's_order": {"agree": 3, "disagree": 0, "too_close_to_tell": 3}, "mean_difference": 0.06, "mean_absolute_difference_as_percent_of_the_mean_size": 69.6, "mean_absolute_difference_in_changes_between_members_as_percent_of_their_mean_size": 50.0}, "ωB97M-V on a cluster against r²SCAN+rVV10": {"on_each_member's_sign": {"agree": 1, "disagree": 0, "too_close_to_tell": 2}, "on_each_pair's_order": {"agree": 2, "disagree": 0, "too_close_to_tell": 1}, "mean_difference": 0.09, "mean_absolute_difference_as_percent_of_the_mean_size": 88.6, "mean_absolute_difference_in_changes_between_members_as_percent_of_their_mean_size": 102.7}}}, {"quantity": "the largest rise on the whole way from the reactants to the products, any desorption included, in eV", "methods_and_checks": ["Plane-wave PAW DFT on slabs in the DFT code, with no zero-point terms. A learned potential proposed the structures, r²SCAN+rVV10 converged them, and any other method is a single point on those. For five abstractions of H from silanes and germane by H or Br atoms in the gas, whose measured activation energies are 0.03 to 0.22 eV, r²SCAN+rVV10 and HSE06-D3(BJ) gave no barrier, and CCSD(T) on r²SCAN+rVV10's paths was 67% too low, so all missed our mark. The highest step of one atom's removal didn't predict the measured activation energies of eight whole etches of Si and SiO₂, and missed our mark. Three of those, all by halogens or their atoms, had a stage for which no path to a stable product was found, and the other five were off by 0.8 eV on average (about 80%). RPBE has no dispersion term, so can put a state that dispersion binds, as it does a large adsorbed molecule, far too high. The methods' agreement is therefore also counted without it. A value “on a cluster” is a hybrid's on the slab, corrected to the named method on a cluster that is cut from it, and so isn't independent of that hybrid's."], "members": [{"member": "0, (*Ge)₂(*GeCl)SiCl, bond to *Ge (a back bond)", "note": "Its own record lists a doubt. Its saddle is very loose, or another motion's.", "r²SCAN+rVV10": 0.03, "HSE06-D3(BJ)": 0.02, "rev-vdW-DF2": 0.03, "RPBE": -0.01, "ωB97M-V on a cluster": 0.02}, {"member": "0, (*Ge)₂(*GeCl)SiCl, bond to *GeCl (a dimer bond)", "note": "Its own record lists a doubt. One of its states has partly filled levels, and so no true spin state. Its saddle comes after the etchant has bound, which it did with no barrier. Its path was found by leading the etchant in along one line, and a free one may react elsewhere first.", "r²SCAN+rVV10": 0.02, "HSE06-D3(BJ)": -0.02, "rev-vdW-DF2": 0.07, "RPBE": 0.1}, {"member": "1, (*Ge)₂SiCl₂, bond to *Ge (a back bond)", "note": "Its own record lists a doubt. Its saddle is very loose, or another motion's. Its path starts after some of the surface's atoms have changed their bonds, whose barrier wasn't calculated. Its layer is crowded, and the value includes that strain or its relief.", "r²SCAN+rVV10": 0.02, "HSE06-D3(BJ)": 0.02, "rev-vdW-DF2": 0.02, "RPBE": 0.16, "ωB97M-V on a cluster": -0.03}, {"member": "2, (*Ge)SiCl₃, bond to *Ge (a back bond)", "note": "Its own record lists a doubt. Earlier steps left its group in a pit, and the value includes the relief of any strain there. Its layer is crowded, and the value includes that strain or its relief.", "r²SCAN+rVV10": 0.39, "HSE06-D3(BJ)": 0.55, "rev-vdW-DF2": 0.33, "RPBE": 0.45, "ωB97M-V on a cluster": 0.72}], "agreement": {"margin": 0.03, "all methods but RPBE and ωB97M-V on a cluster": {"on_each_member's_sign": {"agree": 1, "disagree": 0, "too_close_to_tell": 3}, "on_each_pair's_order": {"agree": 3, "disagree": 2, "too_close_to_tell": 1}}, "all methods": {"on_each_member's_sign": {"agree": 1, "disagree": 0, "too_close_to_tell": 3}, "on_each_pair's_order": {"agree": 3, "disagree": 3}}, "HSE06-D3(BJ) against r²SCAN+rVV10": {"on_each_member's_sign": {"agree": 1, "disagree": 0, "too_close_to_tell": 3}, "on_each_pair's_order": {"agree": 3, "disagree": 0, "too_close_to_tell": 3}, "mean_difference": 0.0275, "mean_absolute_difference_as_percent_of_the_mean_size": 45.7, "mean_absolute_difference_in_changes_between_members_as_percent_of_their_mean_size": 54.5}, "rev-vdW-DF2 against r²SCAN+rVV10": {"on_each_member's_sign": {"agree": 1, "disagree": 0, "too_close_to_tell": 3}, "on_each_pair's_order": {"agree": 3, "disagree": 0, "too_close_to_tell": 3}, "mean_difference": -0.0025, "mean_absolute_difference_as_percent_of_the_mean_size": 23.9, "mean_absolute_difference_in_changes_between_members_as_percent_of_their_mean_size": 29.5}, "RPBE against r²SCAN+rVV10": {"on_each_member's_sign": {"agree": 1, "disagree": 0, "too_close_to_tell": 3}, "on_each_pair's_order": {"agree": 3, "disagree": 0, "too_close_to_tell": 3}, "mean_difference": 0.06, "mean_absolute_difference_as_percent_of_the_mean_size": 69.6, "mean_absolute_difference_in_changes_between_members_as_percent_of_their_mean_size": 50.0}, "ωB97M-V on a cluster against r²SCAN+rVV10": {"on_each_member's_sign": {"agree": 1, "disagree": 0, "too_close_to_tell": 2}, "on_each_pair's_order": {"agree": 2, "disagree": 0, "too_close_to_tell": 1}, "mean_difference": 0.09, "mean_absolute_difference_as_percent_of_the_mean_size": 88.6, "mean_absolute_difference_in_changes_between_members_as_percent_of_their_mean_size": 102.7}}}, {"quantity": "the saddle's energy from the gas, in eV", "methods_and_checks": ["Plane-wave PAW DFT on slabs in the DFT code, with no zero-point terms. A learned potential proposed the structures, r²SCAN+rVV10 converged them, and any other method is a single point on those. For five abstractions of H from silanes and germane by H or Br atoms in the gas, whose measured activation energies are 0.03 to 0.22 eV, r²SCAN+rVV10 and HSE06-D3(BJ) gave no barrier, and CCSD(T) on r²SCAN+rVV10's paths was 67% too low, so all missed our mark. The highest step of one atom's removal didn't predict the measured activation energies of eight whole etches of Si and SiO₂, and missed our mark. Three of those, all by halogens or their atoms, had a stage for which no path to a stable product was found, and the other five were off by 0.8 eV on average (about 80%). RPBE has no dispersion term, so can put a state that dispersion binds, as it does a large adsorbed molecule, far too high. The methods' agreement is therefore also counted without it. A value “on a cluster” is a hybrid's on the slab, corrected to the named method on a cluster that is cut from it, and so isn't independent of that hybrid's."], "members": [{"member": "0, (*Ge)₂(*GeCl)SiCl, bond to *Ge (a back bond)", "note": "Its own record lists a doubt. Its saddle is very loose, or another motion's.", "r²SCAN+rVV10": -0.29, "HSE06-D3(BJ)": -0.23, "rev-vdW-DF2": -0.41, "RPBE": -0.14, "ωB97M-V on a cluster": -0.18}, {"member": "0, (*Ge)₂(*GeCl)SiCl, bond to *GeCl (a dimer bond)", "note": "Its own record lists a doubt. One of its states has partly filled levels, and so no true spin state. Its saddle comes after the etchant has bound, which it did with no barrier. Its path was found by leading the etchant in along one line, and a free one may react elsewhere first.", "r²SCAN+rVV10": -1.6, "HSE06-D3(BJ)": -1.41, "rev-vdW-DF2": -1.74, "RPBE": -0.97, "ωB97M-V on a cluster": -1.3}, {"member": "1, (*Ge)₂SiCl₂, bond to *Ge (a back bond)", "note": "Its own record lists a doubt. Its saddle is very loose, or another motion's. Its path starts after some of the surface's atoms have changed their bonds, whose barrier wasn't calculated. Its layer is crowded, and the value includes that strain or its relief.", "r²SCAN+rVV10": -0.41, "HSE06-D3(BJ)": -0.28, "rev-vdW-DF2": -0.57, "RPBE": -0.16, "ωB97M-V on a cluster": -0.14}, {"member": "2, (*Ge)SiCl₃, bond to *Ge (a back bond)", "note": "Its own record lists a doubt. Earlier steps left its group in a pit, and the value includes the relief of any strain there. Its layer is crowded, and the value includes that strain or its relief.", "r²SCAN+rVV10": -0.01, "HSE06-D3(BJ)": 0.24, "rev-vdW-DF2": -0.19, "RPBE": 0.26, "ωB97M-V on a cluster": 0.43}], "agreement": {"margin": 0.03, "all methods but RPBE and ωB97M-V on a cluster": {"on_each_member's_sign": {"agree": 3, "disagree": 1}, "on_each_pair's_order": {"agree": 6, "disagree": 0}}, "all methods": {"on_each_member's_sign": {"agree": 3, "disagree": 1}, "on_each_pair's_order": {"agree": 5, "disagree": 1}}, "HSE06-D3(BJ) against r²SCAN+rVV10": {"on_each_member's_sign": {"agree": 3, "disagree": 0, "too_close_to_tell": 1}, "on_each_pair's_order": {"agree": 6, "disagree": 0}, "mean_difference": 0.158, "mean_absolute_difference_as_percent_of_the_mean_size": 27.3, "mean_absolute_difference_in_changes_between_members_as_percent_of_their_mean_size": 12.9}, "rev-vdW-DF2 against r²SCAN+rVV10": {"on_each_member's_sign": {"agree": 3, "disagree": 0, "too_close_to_tell": 1}, "on_each_pair's_order": {"agree": 6, "disagree": 0}, "mean_difference": -0.15, "mean_absolute_difference_as_percent_of_the_mean_size": 26.0, "mean_absolute_difference_in_changes_between_members_as_percent_of_their_mean_size": 4.1}, "RPBE against r²SCAN+rVV10": {"on_each_member's_sign": {"agree": 3, "disagree": 0, "too_close_to_tell": 1}, "on_each_pair's_order": {"agree": 5, "disagree": 0, "too_close_to_tell": 1}, "mean_difference": 0.325, "mean_absolute_difference_as_percent_of_the_mean_size": 56.3, "mean_absolute_difference_in_changes_between_members_as_percent_of_their_mean_size": 29.9}, "ωB97M-V on a cluster against r²SCAN+rVV10": {"on_each_member's_sign": {"agree": 3, "disagree": 0, "too_close_to_tell": 1}, "on_each_pair's_order": {"agree": 5, "disagree": 1}, "mean_difference": 0.28, "mean_absolute_difference_as_percent_of_the_mean_size": 48.5, "mean_absolute_difference_in_changes_between_members_as_percent_of_their_mean_size": 20.9}}}, {"quantity": "the adsorption energy, in eV", "methods_and_checks": ["Plane-wave PAW DFT on slabs in the DFT code, with no zero-point terms. A learned potential proposed the structures, r²SCAN+rVV10 converged them, and any other method is a single point on those. For five abstractions of H from silanes and germane by H or Br atoms in the gas, whose measured activation energies are 0.03 to 0.22 eV, r²SCAN+rVV10 and HSE06-D3(BJ) gave no barrier, and CCSD(T) on r²SCAN+rVV10's paths was 67% too low, so all missed our mark. The highest step of one atom's removal didn't predict the measured activation energies of eight whole etches of Si and SiO₂, and missed our mark. Three of those, all by halogens or their atoms, had a stage for which no path to a stable product was found, and the other five were off by 0.8 eV on average (about 80%). RPBE has no dispersion term, so can put a state that dispersion binds, as it does a large adsorbed molecule, far too high. The methods' agreement is therefore also counted without it. A value “on a cluster” is a hybrid's on the slab, corrected to the named method on a cluster that is cut from it, and so isn't independent of that hybrid's."], "members": [{"member": "0, (*Ge)₂(*GeCl)SiCl, bond to *Ge (a back bond)", "note": "Its own record lists a doubt.", "r²SCAN+rVV10": -0.31, "HSE06-D3(BJ)": -0.24, "rev-vdW-DF2": -0.44, "RPBE": -0.13, "ωB97M-V on a cluster": -0.2}, {"member": "0, (*Ge)₂(*GeCl)SiCl, bond to *GeCl (a dimer bond)", "note": "Its own record lists a doubt. One of its states has partly filled levels, and so no true spin state.", "r²SCAN+rVV10": -0.32, "HSE06-D3(BJ)": -0.24, "rev-vdW-DF2": -0.44, "RPBE": -0.12, "ωB97M-V on a cluster": -0.22}, {"member": "1, (*Ge)₂SiCl₂, bond to *Ge (a back bond)", "note": "Its own record lists a doubt. Its path starts after some of the surface's atoms have changed their bonds, whose barrier wasn't calculated. Its layer is crowded, and the value includes that strain or its relief.", "r²SCAN+rVV10": -0.43, "HSE06-D3(BJ)": -0.3, "rev-vdW-DF2": -0.59, "RPBE": -0.32, "ωB97M-V on a cluster": -0.11}, {"member": "2, (*Ge)SiCl₃, bond to *Ge (a back bond)", "note": "Its own record lists a doubt. Earlier steps left its group in a pit, and the value includes the relief of any strain there. Its layer is crowded, and the value includes that strain or its relief.", "r²SCAN+rVV10": -0.4, "HSE06-D3(BJ)": -0.31, "rev-vdW-DF2": -0.52, "RPBE": -0.19, "ωB97M-V on a cluster": -0.29}], "agreement": {"margin": 0.03, "all methods but RPBE and ωB97M-V on a cluster": {"on_each_member's_sign": {"agree": 4, "disagree": 0}, "on_each_pair's_order": {"agree": 4, "disagree": 0, "too_close_to_tell": 2}}, "all methods": {"on_each_member's_sign": {"agree": 4, "disagree": 0}, "on_each_pair's_order": {"agree": 2, "disagree": 3, "too_close_to_tell": 1}}, "HSE06-D3(BJ) against r²SCAN+rVV10": {"on_each_member's_sign": {"agree": 4, "disagree": 0}, "on_each_pair's_order": {"agree": 4, "disagree": 0, "too_close_to_tell": 2}, "mean_difference": 0.0925, "mean_absolute_difference_as_percent_of_the_mean_size": 25.3, "mean_absolute_difference_in_changes_between_members_as_percent_of_their_mean_size": 43.2}, "rev-vdW-DF2 against r²SCAN+rVV10": {"on_each_member's_sign": {"agree": 4, "disagree": 0}, "on_each_pair's_order": {"agree": 4, "disagree": 0, "too_close_to_tell": 2}, "mean_difference": -0.133, "mean_absolute_difference_as_percent_of_the_mean_size": 36.3, "mean_absolute_difference_in_changes_between_members_as_percent_of_their_mean_size": 29.5}, "RPBE against r²SCAN+rVV10": {"on_each_member's_sign": {"agree": 4, "disagree": 0}, "on_each_pair's_order": {"agree": 4, "disagree": 0, "too_close_to_tell": 2}, "mean_difference": 0.175, "mean_absolute_difference_as_percent_of_the_mean_size": 47.9, "mean_absolute_difference_in_changes_between_members_as_percent_of_their_mean_size": 72.7}, "ωB97M-V on a cluster against r²SCAN+rVV10": {"on_each_member's_sign": {"agree": 4, "disagree": 0}, "on_each_pair's_order": {"agree": 2, "disagree": 2, "too_close_to_tell": 2}, "mean_difference": 0.16, "mean_absolute_difference_as_percent_of_the_mean_size": 43.8, "mean_absolute_difference_in_changes_between_members_as_percent_of_their_mean_size": 150.0}}}, {"quantity": "the reaction energy, in eV", "methods_and_checks": ["Plane-wave PAW DFT on slabs in the DFT code, with no zero-point terms. A learned potential proposed the structures, r²SCAN+rVV10 converged them, and any other method is a single point on those. For five abstractions of H from silanes and germane by H or Br atoms in the gas, whose measured activation energies are 0.03 to 0.22 eV, r²SCAN+rVV10 and HSE06-D3(BJ) gave no barrier, and CCSD(T) on r²SCAN+rVV10's paths was 67% too low, so all missed our mark. The highest step of one atom's removal didn't predict the measured activation energies of eight whole etches of Si and SiO₂, and missed our mark. Three of those, all by halogens or their atoms, had a stage for which no path to a stable product was found, and the other five were off by 0.8 eV on average (about 80%). RPBE has no dispersion term, so can put a state that dispersion binds, as it does a large adsorbed molecule, far too high. The methods' agreement is therefore also counted without it. A value “on a cluster” is a hybrid's on the slab, corrected to the named method on a cluster that is cut from it, and so isn't independent of that hybrid's."], "members": [{"member": "0, (*Ge)₂(*GeCl)SiCl, bond to *Ge (a back bond)", "note": "Its own record lists a doubt.", "r²SCAN+rVV10": -1.67, "HSE06-D3(BJ)": -1.53, "rev-vdW-DF2": -1.86, "RPBE": -1.13}, {"member": "0, (*Ge)₂(*GeCl)SiCl, bond to *GeCl (a dimer bond)", "note": "Its own record lists a doubt. One of its states has partly filled levels, and so no true spin state.", "r²SCAN+rVV10": -1.91, "HSE06-D3(BJ)": -1.86, "rev-vdW-DF2": -1.88, "RPBE": -1.08, "ωB97M-V on a cluster": -1.93}, {"member": "1, (*Ge)₂SiCl₂, bond to *Ge (a back bond)", "note": "Its own record lists a doubt. Its path starts after some of the surface's atoms have changed their bonds, whose barrier wasn't calculated. Its layer is crowded, and the value includes that strain or its relief.", "r²SCAN+rVV10": -2.75, "HSE06-D3(BJ)": -2.67, "rev-vdW-DF2": -2.64, "RPBE": -2.13, "ωB97M-V on a cluster": -2.77}, {"member": "2, (*Ge)SiCl₃, bond to *Ge (a back bond)", "note": "Its own record lists a doubt. Earlier steps left its group in a pit, and the value includes the relief of any strain there. Its layer is crowded, and the value includes that strain or its relief.", "r²SCAN+rVV10": -4.36, "HSE06-D3(BJ)": -4.13, "rev-vdW-DF2": -4.22, "RPBE": -5.86, "ωB97M-V on a cluster": -4.29}], "agreement": {"margin": 0.03, "all methods but RPBE and ωB97M-V on a cluster": {"on_each_member's_sign": {"agree": 4, "disagree": 0}, "on_each_pair's_order": {"agree": 5, "disagree": 0, "too_close_to_tell": 1}}, "all methods": {"on_each_member's_sign": {"agree": 4, "disagree": 0}, "on_each_pair's_order": {"agree": 5, "disagree": 1}}, "HSE06-D3(BJ) against r²SCAN+rVV10": {"on_each_member's_sign": {"agree": 4, "disagree": 0}, "on_each_pair's_order": {"agree": 6, "disagree": 0}, "mean_difference": 0.125, "mean_absolute_difference_as_percent_of_the_mean_size": 4.7, "mean_absolute_difference_in_changes_between_members_as_percent_of_their_mean_size": 6.7}, "rev-vdW-DF2 against r²SCAN+rVV10": {"on_each_member's_sign": {"agree": 4, "disagree": 0}, "on_each_pair's_order": {"agree": 5, "disagree": 0, "too_close_to_tell": 1}, "mean_difference": 0.0225, "mean_absolute_difference_as_percent_of_the_mean_size": 4.4, "mean_absolute_difference_in_changes_between_members_as_percent_of_their_mean_size": 12.0}, "RPBE against r²SCAN+rVV10": {"on_each_member's_sign": {"agree": 4, "disagree": 0}, "on_each_pair's_order": {"agree": 5, "disagree": 1}, "mean_difference": 0.122, "mean_absolute_difference_as_percent_of_the_mean_size": 32.6, "mean_absolute_difference_in_changes_between_members_as_percent_of_their_mean_size": 79.3}, "ωB97M-V on a cluster against r²SCAN+rVV10": {"on_each_member's_sign": {"agree": 3, "disagree": 0}, "on_each_pair's_order": {"agree": 3, "disagree": 0}, "mean_difference": 0.01, "mean_absolute_difference_as_percent_of_the_mean_size": 1.2, "mean_absolute_difference_in_changes_between_members_as_percent_of_their_mean_size": 3.7}}}]}